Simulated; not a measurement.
{"formula": "Sr2AgAu3In4", "space_group": "P-4m2", "property": "optical response and colour of a metal", "method": {"name": "r²SCAN", "program": "dft", "known_error": "In our tests on 21 metals, its reflectance near 633 nm missed the measured one by 4 percentage points in the median, but by 19 to 28 in copper, TiN and AuAl₂, and in an earlier test by 38 in VN."}, "notes": ["The spectrum is that of independent particles, without local fields or spin–orbit coupling. The free electrons' damping isn't calculated, but taken as 0.1 eV. The transitions between bands are smeared by 0.1 eV, and their lifetimes, which would smooth peaks and dips, are left out.", "A reflectance is a flat surface's at normal incidence, and the colour is that of its mirror reflection in daylight. They and ε are means over polarisations. The film is free-standing and has that mean ε, and the sunlight is AM1.5G. The sphere is far smaller than the wavelength, and a value for a range is a mean over photon energy. The dip is the lowest clear local minimum from 390 to 750 nm, and its place is only rough.", "r²SCAN puts the filled d bands of Au too high, so any transitions from them begin too low, in a true metal by some tenths of an eV.", "The lowest plasmon is taken as the first energy at which ε₁ rises through zero with an ε₂ under 2, or under 5 if that zero is sharp. The strongest peak of energy loss can lie far higher. Over 8 eV ε₁ often grazes zero, so the plasmon can be many eV wide, and another zero could have counted. Its energy hasn't been tested against measurement."], "values": {"unscreened_plasma_energy_of_free_electrons_eV": 5.04, "least_unscreened_plasma_energy_over_polarisations_eV": 3.66, "polarisation_of_plasmon_and_onset": "across c", "lowest_plasmon_eV": 9.7, "interband_onset_eV": null, "reflectance_percent": {"450 nm": 59, "550 nm": 71, "633 nm": 72, "650 nm": 70}, "permittivity_at_633_nm": {"ε1": -15, "ε2": 18}, "dip_in_reflectance": {"wavelength_nm": 740, "reflectance_percent": 63}, "interband_ε2": {"0.5 eV": 92, "0.75 eV": 33, "1 eV": 26, "1.25 eV": 20, "1.5 eV": 18, "2 eV": 16, "3 eV": 5.6, "5 eV": 5.0}, "plasmonic_quality_−ε1/ε2_at_633_nm": 0.86, "colour_CIELAB": {"L*": 87, "a*": -3, "b*": 10, "C*": 11}, "sunlight_absorbed_by_an_opaque_piece_percent": 31, "daylight_through_a_10_nm_film_percent": 33, "width_of_hyperbolic_range_eV": 0.0, "absorption_of_a_small_sphere_in_water_um2_per_um3": {"400 to 700 nm": 29, "700 to 1350 nm": 5.3}, "mean_interband_ε2_from_800_to_2500_nm": 31}, "structure": {"cell": {"a": 4.656, "c": 11.516}, "sites": [["Sr", "2g", 0, 0.5, 0.2476], ["Ag", "1a", 0, 0, 0], ["Au", "1b", 0.5, 0.5, 0], ["Au", "2g", 0, 0.5, 0.6364], ["In", "1c", 0.5, 0.5, 0.5], ["In", "1d", 0, 0, 0.5], ["In", "2g", 0, 0.5, 0.8717]], "relaxed_in": "r²SCAN", "starting_structure": "a calculated one from the Alexandria database"}, "ground_state": {"method": "r²SCAN", "program": "dft", "energy_above_hull_meV_per_atom": 26, "magnetic_order": "none"}, "notes_on_the_results": {"notes": ["The free electrons' plasma energy is 5.04 eV (5.6 across c and 3.7 along c). The plasmon is given for light polarised across c, where the crystal conducts best. With the transitions between bands, the lowest plasmon lies at 9.70 eV, where that polarisation's ε₁ rises through zero and ε₂, with the free electrons' part, is 1.4.", "Up to 8 eV, the mean ε₂ of the transitions between bands has a local peak of 6.7 at 3.5 eV. For light polarised across c, the ε₂ of the transitions between bands is already over 1 at 0.3 eV, the lowest energy that is looked at, so no onset is given. A clear window, in which it stays under 1 just above the plasmon, is looked for only where the plasmon lies under 5 eV.", "The absorption of a small sphere of it in water has no strong, clear peak between 0.5 and 5 eV, but rises to 91 μm² per μm³ by 5 eV. The sphere's plasmon needs ε₁ near −3.5 and a small ε₂.", "From 3.73 eV to 3.92 eV, ε₁ is negative for one polarisation and positive for another, and that is the widest of several such stretches. But to count as hyperbolic it has to be larger in size than ε₂ in both, and no such range is 0.05 eV wide. Within that stretch it comes nearest at 3.84 eV, where ε is −2.1 + 5.4i across c and 0.45 + 7.6i along c."]}, "run_times": {"this_property": ["r²SCAN single point with independent-particle optics (10 atoms, 256 k-points, 128-point k-mesh for the optics, 158 bands, k·p interpolation between the k-points): 1.9 min on 4 vCPUs (AMD EPYC)."]}}